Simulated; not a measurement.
{"formula": "PbCo2V2O8", "space_group": "I4_1cd", "property": "orbital make-up of the electronic states", "method": {"name": "r²SCAN+U (U = 2.3 eV on Co and 1 eV on V), with Löwdin's projections of the states", "program": "our DFT code", "known_error": "In our tests on eleven compounds of Cr to Ni, VASP's U, which acts on other orbitals than our DFT code's, gave the d states 1 to 9 points more of the valence edge, in one made the lowest empty state another band's, and moved the d states' centre up by up to 0.4 eV and the anion's p down by up to 0.6 in the five where those were compared, while another choice of orbitals often changes a share by 10 to 60% of itself."}, "notes": ["Our DFT code projects the states on free atoms' orbitals, made orthogonal by Löwdin's method, and our own script averages over energy, so counts and shares are approximate.", "A shell's centre is the mean energy of the middle 80% of its filled states, over all its element's atoms, and its marks are the means around their 10% and 90% points. Its count includes its share of the bonds, so a formally empty shell has one too.", "What a shell has below the lowest energy that is counted, as in the 2s bands of N, O and F, is left out, so its count can be short.", "Energies are from the valence-band top, and states are counted down to −12 eV, or −17 for Pb 6s. A shell may have gaps between its marks, so its centre is a mean and needn't be a level. Weight in a distant band can pull a mark far out, and the centre too.", "The U lowers the filled states of the shell that it acts on and raises the empty ones, so these figures depend on its size.", "The shares of the highest filled and the lowest empty state are means over any states that are degenerate with them. Those within 0.3 eV can differ, since a flatter band nearby can outweigh that state.", "The rest of the states lies in shells that aren't named, such as most elements' outer s, or in no orbital, as between the atoms. Most metals' empty p shells aren't projected on, so their neighbours' counts and shares take in part of that weight.", "These states are calculated without spin–orbit coupling, which would split Pb 6p.", "The remaining notes are on the crystal's structure and ground state.", "In our tests on oxides, the gap in r²SCAN with a U missed measured ones by 0.5 eV on average, and was about as often too wide as too narrow.", "r²SCAN+U can choose the wrong magnetic order, or give one to a crystal that really has none."], "caution": "The crystal's structure or ground state is in some doubt; see the notes after the results.", "structure": {"cell": {"a": 12.371, "c": 8.479}, "sites": [["Pb", "8a", 0, 0, 0], ["Co", "16b", 0.1678, 0.1718, 0.333], ["V", "16b", 0.0795, 0.2634, 0.9644], ["O", "16b", 0.0018, 0.1758, 0.3657], ["O", "16b", 0.0049, 0.3528, 0.5608], ["O", "16b", 0.1569, 0.1874, 0.0925], ["O", "16b", 0.1606, 0.3292, 0.8284]], "relaxed_in": "r²SCAN+U (U = 2.3 eV on Co and 1 eV on V)", "starting_structure": "a calculated one from the Materials Project"}, "values": {"filled_shells": {"Pb 6s": {"electrons_per_atom": 1.8, "centre_eV": -5.65, "lower_mark_eV": -7.4, "upper_mark_eV": -1.3}, "Pb 6p": {"electrons_per_atom": 0.8, "centre_eV": -3.63, "lower_mark_eV": -5.1, "upper_mark_eV": -1.3}, "Co 3d": {"electrons_per_atom": 7.1, "centre_eV": -2.59, "lower_mark_eV": -5.3, "upper_mark_eV": -0.3}, "V 3d": {"electrons_per_atom": 2.9, "centre_eV": -3.81, "lower_mark_eV": -5.3, "upper_mark_eV": -1.6}, "O 2p": {"electrons_per_atom": 4.9, "centre_eV": -3.06, "lower_mark_eV": -5.2, "upper_mark_eV": -1.0}}, "shares_within_0.3_eV_of_the_valence_band_top_percent": {"Co 3d": 61, "O 2p": 34, "V 3d": 3, "Pb 6s": 1, "Pb 6p": 1, "the rest": 1}, "shares_within_0.3_eV_of_the_conduction_band_bottom_percent": {"V 3d": 62, "O 2p": 16, "Co 3d": 14, "Pb 6p": 4, "the rest": 4}, "shares_of_the_highest_filled_state_percent": {"Co 3d": 58, "O 2p": 38, "V 3d": 2, "the rest": 1}, "shares_of_the_lowest_empty_state_percent": {"V 3d": 62, "Co 3d": 18, "O 2p": 12, "Pb 6p": 3, "the rest": 5}}, "ground_state": {"method": "r²SCAN+U", "program": "our DFT code", "energy_above_hull_meV_per_atom": 0, "magnetic_order": "antiferromagnetic"}, "notes_on_the_results": {"notes": ["The remaining notes are on the crystal's structure and ground state.", "The electrons with a U may settle in several states, and this is the lowest that a search found in this cell."]}, "run_times": {"this_property": ["Our DFT code, r²SCAN+U single point with density of states (52 atoms, 4×4×4 k-mesh, 8×8×8 k-mesh for the density of states, spin-polarised): 12 min on 16 vCPUs (AMD EPYC)."]}}